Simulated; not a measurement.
{"formula": "Sr2LaPtO6", "space_group": "Fm-3m", "property": "magnetic ground state among collinear orders", "method": {"name": "r²SCAN", "program": "dft", "known_error": "On oxides and halides that come out as metals without a U in our tests, it told rightly whether a magnet has a net moment or is an antiferromagnet in 25 of 44, and gave moments to 32 of 38 that have no magnetic order. Its competing phases and elements may have used any of our builds. Put on one zero, their energies agreed within 0.13 meV per atom in nine of ten, but about one magnetic run in fifty ended in another state."}, "notes": ["The moments are spins alone, and a site's is that within a sphere whose radius is about 0.4 of its atom's shortest bond.", "The values with spin–orbit coupling rest on a further run, with no atom moved and the spins started along c. All the others leave it out.", "Without a U, r²SCAN can turn an insulating oxide or halide with moments into a metal.", "The magnetic orders were compared without spin–orbit coupling, which is strong on Pt, and can change which is lowest.", "r²SCAN can give a metal moments that are too large, or that the real one lacks, and can choose the wrong order."], "caution": "Some of these results are doubtful; see the notes after them.", "values": {"magnetic_order": "ferromagnetic", "kind_of_order_is_decided_in_this_method": true, "net_moment_μB_per_formula_unit": 1.0, "magnetisation_T": 0.076, "site_moments_μB": {"Pt": 0.37, "O": 0.08}, "spin_polarisation_at_fermi_level_percent": -87, "whole_band_gap_of_the_insulating_spin_eV": 3.29, "with_spin_orbit": {"sizes_of_spin_moments_μB": {"Pt": 0.08}, "net_spin_moment_μB_per_formula_unit": 0.21}, "without_it_on_the_same_k_points": {"sizes_of_spin_moments_μB": {"Pt": 0.37}, "net_spin_moment_μB_per_formula_unit": 1.0}, "list_of_orders": [{"order": "parallel spins", "energy_meV_per_magnetic_atom": 0}, {"order": "spins opposed in 1/3 of the Pt–Pt pairs at 6.00 Å", "energy_meV_per_magnetic_atom": 4.6}, {"order": "spins opposed in half of the Pt–Pt pairs at 6.00 Å (0.2 μB on Pt)", "energy_meV_per_magnetic_atom": 15.7}, {"order": "no moments", "energy_meV_per_magnetic_atom": 19.7}]}, "structure": {"cell": {"a": 8.486}, "sites": [["Sr", "8c", 0.25, 0.25, 0.25], ["La", "4a", 0, 0, 0], ["Pt", "4b", 0.5, 0.5, 0.5], ["O", "24e", 0.2699, 0, 0]], "relaxed_in": "r²SCAN", "starting_structure": "a calculated one from the Alexandria database"}, "ground_state": {"method": "r²SCAN", "program": "dft", "energy_above_hull_meV_per_atom": 118}, "notes_on_the_results": {"notes": ["By their coarse meshes of k-points, the list's energies can be several meV off.", "The polarisation is averaged over about 0.1 eV, and is negative since it favours the minority spin.", "This is the lowest state found from nine collinear starts. The list's distances and energies, per Pt, are from rougher runs with fewer k-points, on the structure relaxed from parallel spins. With the full k-points, and relaxed only where that promised a gain, the best other state of short period (spins opposed in half of the pairs at 6.00 Å) lies 14.5 meV per Pt higher. An order that turns over less often, as with two layers up and two down, or unevenly, as with one spin in four, lies closer to parallel spins, at +8.4 meV per Pt with the full k-points, but isn't counted as the best other state.", "The Pt ions lie on a symmetry axis and, by a rough count from the net moment, may have their d level partly filled. Uniform strains that split it led to no clearly lower state, but no run started from a Jahn–Teller distortion that alternates from ion to ion. So r²SCAN could have missed a gap that needs such a distortion, or an order of the orbitals or charges.", "It is a half-metal, with its gap in the majority spin. The polarisation's average reaches an edge of that gap, so the polarisation isn't a half-metal's 100% in the other spin, and the crystal may only be near one."]}}